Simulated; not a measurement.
{"property": "adsorption energy beyond DFT", "adsorbate": "MoOCl4", "adsorbate_name": "tetrachlorooxomolybdenum", "adsorbate_formula": "Cl4MoO", "surface": "amorphous SiO₂ with 4.1 OH per nm²", "series": ["Adsorption of compounds of Mo on amorphous SiO₂ with 4.1 OH per nm², changing the ligands", "Adsorption of MoOCl4 on hydroxylated amorphous oxides, changing the oxide", "Adsorption of MoOCl4 on hydroxylated SiO₂, changing its form and face", "Adsorption of MoOCl4 on the metals, nitrides and oxides that meet in selective deposition, changing the surface", "Adsorption of MoOCl4 on amorphous SiO₂, changing how the surface is ended"], "definition": "The energy of the slab with one adsorbate, less those of the relaxed clean slab and the free adsorbate, so that a negative one means binding. It has no zero-point, thermal or spin–orbit term.", "slab": "The slab was cut from a glass that the learned potential PET-MAD-S 1.6 quenched from the melt, and that r²SCAN+rVV10 relaxed to zero stress. Its lower part is held, and the cut bonds there are capped with H or OH. That potential chose which silanols to condense, and annealed the top, and r²SCAN+rVV10 then chose among several forms. Its cell has 60 O, 29 Si and 12 H, and one adsorbate on one side, which is 0.69 per nm².", "structures": "A value beyond DFT is from single points on r²SCAN+rVV10's lattice and structures, and not at its own minimum. The structure with the adsorbate is the lowest found in which it stays whole, from poses that learned potentials proposed. Its Mo is bonded to 1 O of the surface. It accepts 1 hydrogen bond.", "methods": {"RPA": "Exact exchange and the RPA's correlation on PBEsol's orbitals, with PAW, cutoffs of 570 eV for the orbitals and 200 eV for the response, and the DFT code's own corrections for that cutoff and for the mesh. It takes the whole slab, without spin, in a cell 26 Å high, with the Γ point, and the free adsorbate in a box. rSE adds renormalised single excitations.", "CCSD(T)-corrected": "The slab's value in RPA+rSE, plus CCSD(T)'s less RPA+rSE's on the slab's atoms that lie round the adsorbate, which are cut alike from the clean slab. With H on their 8 cut bonds they make a cluster of 3 separate pieces, H8O6Si3, H4O2Si and H2O. CCSD(T) is MP2, extrapolated from triple- and quadruple-zeta sets with half of the counterpoise correction, plus its difference from MP2 in the smaller set, with frozen cores, frozen natural orbitals and a tolerance of 1 meV. The sets are correlation-consistent, with diffuse functions on Cl and O, and core–valence ones on Mo, with a pseudopotential past Ni. The cluster's RPA is extrapolated like its MP2, and its functionals take the larger set.", "the functionals": "Plane-wave PAW DFT, with a dipole correction and Gaussian smearing of 0.01 eV, extrapolated to none. r²SCAN+rVV10 relaxed the slabs at a cutoff of 570 eV with the Γ point. rev-vdW-DF2, RPBE-D3, HSE06-D3 and ωB97M-V are self-consistent single points on those structures, at 510 eV (570 for ωB97M-V). D3 is the dftd3 library's, with zero damping for RPBE and Becke–Johnson damping for HSE06. The free adsorbate is in a box, at Γ. The DFT code's cutoffs are the middle of a smooth edge, and its single points have its search for lower electronic states. The slab's runs have no spin, and that with the adsorbate was tested for a magnetic state."}, "known_errors": {"beyond DFT": "This sort of face and adsorbate is unchecked against measurements. Against 14 measured energies of small molecules on hydroxylated silica, CCSD(T)-corrected erred by 0.43 eV (79%) on average, nearly all by binding too strongly, which missed our marks; r²SCAN+rVV10 erred by 0.51 eV (95%) in the same cases. All but one set a powder against the best site of one patch of glass, which is a hollow or a strained Si. In tests of convergence alone, a finer mesh or a higher response cutoff moved the RPA by 0.01 eV (1%) on average. A larger cluster moved the corrected value by 0.01 eV (1%). It also keeps the difference between RPA+rSE in plane waves and in Gaussians, which was 0.02 eV (2%) on average and 0.09 eV at most.", "the functionals": "Against 14 measured energies of small molecules on hydroxylated silica, r²SCAN+rVV10 failed our check. It missed them by 0.51 eV on average (95% of their mean), mostly binding too strongly, and changes between like cases by 0.30 eV (326%). The other methods' errors in the energies were 83% in rev-vdW-DF2, 78% in RPBE-D3, 101% in HSE06-D3 and 93% in ωB97M-V. All but one of those cases set a powder against the best site of a small patch of glass, which has deep hollows and strained Si. They leave out additions across a Si–O bond, by a rule made after the first results. On quartz, the one crystal, r²SCAN+rVV10's error was 5%. None of those adsorbates had Cl or Mo. In 76 adsorptions of molecules on silicon and, less often, its oxide and nitride, mostly weak ones, the mean differences from our values corrected to CCSD(T) were 8% (0.05 eV) for r²SCAN+rVV10, 10% for rev-vdW-DF2, 12% for ωB97M-V, 15% for RPBE-D3 and 17% for HSE06-D3. In 70 random cases, two searches that were at least as thorough as this one differed by over 0.05 eV in five (by up to 1.2 eV, or about 50%), and in a sixth only one of them found a minimum with the molecule whole. So a lower structure is missed in a few per cent or more. In 25 cases, 1.3 to 2 times the area moved the energy by 0.02 eV on average (1%), and 0.19 at most. In 27 cases on nine crystalline faces, a slab half as thick again moved it by 0.01 eV on average (1%) and 0.08 at most, but on rutile TiO₂(110) the thickness moved it by up to 0.3 eV (12%). "}, "notes": ["This is one patch of 1.5 nm² of one glass, whose sites differ from each other and from other patches'. It has strained small rings, and hollows about 5 Å deep.", "The energies here count from a higher, metastable form."], "adsorption_energy_eV": {"CCSD(T)-corrected": -0.92, "RPA+rSE": -0.98, "RPA": -0.8, "r²SCAN+rVV10": -0.96, "rev-vdW-DF2": -0.78, "RPBE-D3": -0.77, "HSE06-D3": -0.97, "ωB97M-V": -0.99}, "agreement": "All the methods agree on the sign.", "by_how_much_each_binds_more_than_that_CCSD(T)_value_percent": {"RPA+rSE": 7, "RPA": -13, "r²SCAN+rVV10": 4, "rev-vdW-DF2": -15, "RPBE-D3": -16, "HSE06-D3": 5, "ωB97M-V": 8}, "parts_of_RPA+rSE_eV": {"without_correlation": 0.07, "RPA_correlation": -0.87, "single_excitations": -0.18}, "the_cluster": {"adsorption_energy_on_it_alone_eV": {"r²SCAN+rVV10": -0.94, "ωB97M-V": -0.94, "Hartree–Fock": -0.15, "MP2": -1.05, "RPA": -0.78, "RPA+rSE": -0.97, "CCSD(T)": -0.92}, "the_slab's_CCSD(T)_value_with_r²SCAN+rVV10_in_place_of_RPA+rSE_eV": -0.94, "whole_counterpoise_correction_of_extrapolated_MP2_eV": 0.031, "largest_T1_diagnostic": 0.026, "structure": {"about": "In Å, with z along the outward normal. The cluster's last 8 H are its caps.", "adsorbate": ["Mo 0.00 0.00 0.00", "O 0.24 -0.22 1.62", "Cl -2.22 -0.47 -0.16", "Cl 0.52 -2.13 -0.71", "Cl -0.41 2.25 0.01", "Cl 2.25 0.56 -0.59"], "cluster": ["O -0.44 0.41 -5.00", "Si -1.40 -3.16 -4.13", "Si 2.77 -1.69 -4.03", "Si 0.72 4.02 -3.82", "Si -0.17 -0.54 -3.69", "O -1.32 -1.65 -3.57", "O 1.21 -1.40 -3.75", "O -0.22 -4.16 -3.63", "H 0.67 -4.00 -3.95", "O 3.64 -1.60 -2.68", "H 3.31 -1.04 -1.96", "O -0.42 4.90 -3.11", "H -0.52 5.84 -3.31", "O 0.89 2.61 -3.01", "H 1.75 2.49 -2.57", "O -0.25 0.41 -2.37", "H 0.06 1.35 -2.57", "O 3.60 2.98 -2.64", "H 4.38 2.65 -2.19", "H -0.14 0.21 -5.89", "H -1.47 -3.11 -5.61", "H -2.68 -3.70 -3.61", "H 3.18 -0.66 -5.01", "H 3.00 -3.05 -4.58", "H 0.43 3.69 -5.23", "H 2.03 4.71 -3.78", "H 3.64 3.72 -3.24"]}}, "run_times": ["r²SCAN+rVV10 and ωB97M-V on capped clusters or the free adsorbate, in a quadruple-zeta basis, in the DFT code (33 atoms): 9 s on one H200.", "r²SCAN+rVV10 and ωB97M-V on capped clusters or the free adsorbate, in a quadruple-zeta basis, in the DFT code (6 atoms): 15 s on 16 vCPUs (AMD EPYC).", "MP2 on capped clusters or the adsorbate, in triple- and quadruple-zeta bases, in the DFT code (33 atoms): 100 s on one H200.", "MP2 on capped clusters or the adsorbate, in triple- and quadruple-zeta bases, in the DFT code (6 atoms): 14 s on 16 vCPUs (AMD EPYC).", "the RPA on PBEsol's orbitals, for capped clusters or the adsorbate, in triple- and quadruple-zeta bases, in the DFT code (33 atoms): 98 s on one H200.", "the RPA on PBEsol's orbitals, for capped clusters or the adsorbate, in triple- and quadruple-zeta bases, in the DFT code (6 atoms): 14 s on 16 vCPUs (AMD EPYC).", "CCSD(T) on capped clusters or the free adsorbate, in a triple-zeta basis, in the DFT code (33 atoms): 34 s on one H200.", "CCSD(T) on capped clusters or the free adsorbate, in a triple-zeta basis, in the DFT code (6 atoms): 33 s on 16 vCPUs (AMD EPYC).", "the RPA on PBEsol's orbitals, in the DFT code, 2 runs (101 to 107 atoms): 82 to 116 s each on one H200.", "the RPA on PBEsol's orbitals, for the free adsorbate, in the DFT code (6 atoms): 27 s on one H200."]}